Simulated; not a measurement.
{"material": "Zr₃Au on GaP(001)", "family": "metallic compounds on III–V and II–VI semiconductors", "design": {"semiconductor": "GaP", "face": "(001)", "contact": "Zr3Au"}, "name": "Zr₃Au on GaP(001)", "semiconductor": "GaP", "semiconductor_face": "(001)", "contact": "Zr3Au", "contact_structure": "relaxed from COD 1510331", "contact_space_group": "Pm-3n", "spin": "none, so any magnetic order is left out", "terminating_element": null, "segregated_element": null, "method": "Periodic cells of alternating semiconductor and contact, each with two interfaces and its own orientation of the contact, which takes the strain. The learned potential PET-MAD chose each cell's endings and arrangement. Our DFT code then relaxed all but the semiconductor's middle in r²SCAN (PAW, 480 eV). A barrier joins r²SCAN's Fermi level to the bulk's HSE06 band edges through the electrostatic potential in that middle, with spin–orbit coupling in the valence edge. It and the interface energy are means of the cell's two interfaces. The interface energy is against the bulk semiconductor and the strained contact, whose strain energy is the learned potential's, at the chemical potentials given, which are in the middle of any range that is left free, and against the pure element for any added atoms. That with no reservoir has each cell at the potentials that favour it least, of those that the two crystals allow. A relaxation has settled once its forces are under 0.12 eV/Å and the next step promises under 0.03 eV, or once they are under 0.35 eV/Å and two steps have gained under 0.03 eV.", "check_against_measurements": {"summary": "This method failed its comparison with measurements on such contacts. Against 47 published barriers of cleanly laid contacts on III–V crystals, nearly all pure metals and two on an antimony-covered face, it was 0.30 eV off (root mean square), and 0.19 eV too low on average. The difference between two contacts on one crystal was 0.22 eV off, which is worse than the 0.17 eV of predicting none, though the difference between two semiconductors under one metal did beat that. These compounds, the ordered alloys and interface energies are unchecked. So these values are this method's, and aren't known to be a real contact's.", "properties": {}}, "notes": ["every interface is clean and at 0 K; the search lets the outer 3 to 4 Å of each crystal mix, which for a reactive metal can take up most or all of the contact, as that may be only 11 Å thick", "the search is short and can miss the lowest arrangement, and the barriers have no image lowering or band bending", "the k-mesh is shifted to leave out the zone's centre, so states at a band's very edge aren't sampled; a negative barrier means that the Fermi level lies in the band, and its size is rough", "VASP supplied the band edges' small steps from the k-mesh to the true extrema, and the spin–orbit shift"], "caution": "Some of these results are doubtful; see the notes after them.", "electron_barrier_eV": 0.96, "hole_barrier_eV": 1.27, "hse06_band_gap_eV": 2.23, "interface_energy_J_per_m2": -0.36, "interface_energy_with_no_reservoir_J_per_m2": 0.09, "values_are": "means over the cells", "cells_without_a_result": 0, "barrier_standard_error_eV": 0.14, "barrier_standard_error_is": "from the 0.14 eV by which such a contact's cells usually scatter", "chemical_potentials_against_the_elements_eV": {"Ga": -0.53, "P": -0.53, "Zr": -0.26, "Au": -0.77}, "cells": [{"contact_face": "(100)", "contact_strains_percent": [-1.1, -1.1], "area_angstrom2": 59.4, "formula": "Au10Ga32P36Zr35", "electron_barrier_eV": 0.96, "hole_barrier_eV": 1.27, "interface_energy_J_per_m2": -0.36, "k_mesh": [4, 4, 1], "largest_force_eV_per_angstrom": 0.112, "relaxation_settled": true, "thickest_mixed_layer_angstrom": 0.7, "contact_atoms": 45, "contact_atoms_over_3.6_angstrom_from_the_semiconductors": 26, "structure_from_the_learned_potential": {"lattice_angstrom": [[7.707, 0.0, 0.0], [0.0, 7.707, 0.0], [0.838, 2.398, 38.524]], "species": ["Zr", "Zr", "Au", "Au", "Zr", "Zr", "Zr", "Zr", "Zr", "Zr", "P", "P", "P", "P", "Zr", "Zr", "Ga", "Ga", "Ga", "Ga", "P", "P", "P", "P", "Ga", "Ga", "Ga", "Ga", "P", "P", "P", "P", "Ga", "Ga", "Ga", "Ga", "P", "P", "P", "P", "Ga", "Ga", "Ga", "Ga", "P", "P", "P", "P", "Ga", "Ga", "Ga", "Ga", "P", "P", "P", "P", "Ga", "Ga", "Ga", "Ga", "P", "P", "P", "P", "Ga", "Ga", "Ga", "Ga", "P", "P", "P", "P", "Ga", "Ga", "Ga", "Ga", "Zr", "P", "P", "P", "P", "Zr", "Zr", "Zr", "Zr", "Zr", "Zr", "Au", "Au", "Zr", "Zr", "Au", "Au", "Zr", "Zr", "Zr", "Zr", "Zr", "Zr", "Au", "Au", "Zr", "Zr", "Zr", "Zr", "Zr", "Zr", "Au", "Au", "Zr", "Zr", "Zr", "Zr"], "cartesian_positions_angstrom": [[0.258, 5.21, -14.435], [4.112, 1.357, -14.434], [2.271, 3.369, -13.249], [6.125, 7.224, -13.249], [7.031, 2.352, -13.048], [3.177, 6.207, -13.047], [1.244, 0.44, -13.04], [5.097, 4.293, -13.038], [3.897, 1.196, -11.345], [0.043, 5.048, -11.345], [1.388, 2.491, -11.044], [5.242, 6.344, -11.044], [1.945, 6.864, -10.811], [5.801, 3.008, -10.811], [3.221, 4.467, -10.36], [7.079, 0.61, -10.36], [6.18, 5.63, -8.826], [2.329, 1.776, -8.826], [1.132, 5.756, -8.745], [4.988, 1.902, -8.745], [5.882, 7.656, -7.596], [2.03, 3.803, -7.596], [1.839, 7.632, -7.456], [5.692, 3.779, -7.456], [3.827, 3.876, -6.068], [3.862, -0.028, -6.17], [0.008, 3.825, -6.171], [-0.028, 0.023, -6.068], [3.854, 5.781, -4.769], [3.854, 1.927, -4.769], [0.0, 5.781, -4.769], [0.0, 1.927, -4.769], [5.781, 1.927, -3.406], [5.781, 5.781, -3.406], [1.927, 1.927, -3.406], [1.927, 5.781, -3.406], [5.781, 3.854, -2.044], [5.781, 0.0, -2.044], [1.927, 3.854, -2.044], [1.927, 0.0, -2.044], [0.0, 0.0, -0.681], [0.0, 3.854, -0.681], [3.854, 0.0, -0.681], [3.854, 3.854, -0.681], [0.0, 1.927, 0.681], [0.0, 5.781, 0.681], [3.854, 1.927, 0.681], [3.854, 5.781, 0.681], [1.927, 5.781, 2.044], [1.927, 1.927, 2.044], [5.781, 5.781, 2.044], [5.781, 1.927, 2.044], [1.927, 0.0, 3.406], [1.927, 3.854, 3.406], [5.781, 0.0, 3.406], [5.781, 3.854, 3.406], [3.854, 3.854, 4.769], [3.854, 0.0, 4.769], [7.708, 3.854, 4.769], [7.708, 0.0, 4.769], [3.858, 5.786, 6.142], [3.825, 1.922, 6.153], [7.706, 5.792, 6.147], [7.734, 1.914, 6.132], [5.791, 1.83, 7.422], [5.778, 5.851, 7.5], [1.935, 5.78, 7.49], [1.914, 1.877, 7.557], [5.855, 3.799, 8.704], [1.931, 3.867, 8.918], [1.846, 7.656, 8.916], [5.686, 0.037, 8.973], [4.045, 3.886, 10.085], [7.518, 3.935, 10.287], [3.728, 0.189, 10.34], [7.582, 0.143, 10.347], [2.063, 4.551, 11.71], [3.394, 2.084, 11.904], [7.355, 5.831, 11.936], [-0.042, 2.679, 12.36], [3.809, 6.55, 12.36], [1.253, 0.138, 12.666], [5.104, 3.969, 12.689], [5.933, 6.649, 14.179], [2.075, 2.771, 14.254], [4.036, 0.882, 14.257], [0.141, 4.724, 14.35], [6.83, 1.767, 14.528], [2.974, 5.623, 14.571], [4.988, 3.788, 15.69], [1.129, 7.651, 15.686], [6.893, 5.702, 17.045], [3.054, 1.834, 17.034], [4.02, 6.663, 17.122], [0.165, 2.8, 17.142], [2.087, 4.726, 17.141], [5.942, 0.868, 17.115], [1.108, 7.61, 18.488], [4.965, 3.756, 18.49], [3.043, 5.695, 19.89], [6.892, 1.837, 19.89], [0.14, 4.733, 19.884], [3.997, 0.877, 19.887], [2.079, 2.792, 19.888], [5.93, 6.649, 19.898], [1.113, 7.62, 21.29], [4.966, 3.767, 21.29], [6.89, 5.694, 22.722], [3.036, 1.84, 22.721], [4.004, 6.66, 22.663], [0.15, 2.806, 22.656], [2.078, 4.734, 22.646], [5.931, 0.88, 22.651]]}, "structure_relaxed_in_r2scan": {"lattice_angstrom": [[7.707, 0.0, 0.0], [0.0, 7.707, 0.0], [0.784, 2.398, 38.555]], "species": ["Zr", "Zr", "Au", "Au", "Zr", "Zr", "Zr", "Zr", "Zr", "Zr", "P", "P", "P", "P", "Zr", "Zr", "Ga", "Ga", "Ga", "Ga", "P", "P", "P", "P", "Ga", "Ga", "Ga", "Ga", "P", "P", "P", "P", "Ga", "Ga", "Ga", "Ga", "P", "P", "P", "P", "Ga", "Ga", "Ga", "Ga", "P", "P", "P", "P", "Ga", "Ga", "Ga", "Ga", "P", "P", "P", "P", "Ga", "Ga", "Ga", "Ga", "P", "P", "P", "P", "Ga", "Ga", "Ga", "Ga", "P", "P", "P", "P", "Ga", "Ga", "Ga", "Ga", "Zr", "P", "P", "P", "P", "Zr", "Zr", "Zr", "Zr", "Zr", "Zr", "Au", "Au", "Zr", "Zr", "Au", "Au", "Zr", "Zr", "Zr", "Zr", "Zr", "Zr", "Au", "Au", "Zr", "Zr", "Zr", "Zr", "Zr", "Zr", "Au", "Au", "Zr", "Zr", "Zr", "Zr"], "cartesian_positions_angstrom": [[0.291, 5.204, -14.447], [4.142, 1.351, -14.452], [2.291, 3.355, -13.277], [6.146, 7.208, -13.279], [7.049, 2.339, -13.066], [3.198, 6.192, -13.059], [1.297, 0.438, -13.103], [5.15, 4.291, -13.096], [3.902, 1.148, -11.346], [0.045, 5.006, -11.347], [1.417, 2.5, -11.034], [5.272, 6.355, -11.034], [1.96, 6.852, -10.868], [5.817, 2.997, -10.868], [3.262, 4.483, -10.469], [7.121, 0.631, -10.472], [6.218, 5.686, -8.843], [2.366, 1.831, -8.844], [1.166, 5.773, -8.769], [5.022, 1.92, -8.769], [5.832, 7.682, -7.568], [1.98, 3.827, -7.57], [1.847, 7.657, -7.48], [5.701, 3.804, -7.48], [3.826, 3.884, -6.098], [3.848, -0.035, -6.176], [-0.005, 3.819, -6.176], [-0.028, 0.03, -6.098], [3.854, 5.781, -4.769], [3.854, 1.927, -4.769], [0.0, 5.781, -4.769], [0.0, 1.927, -4.769], [5.781, 1.927, -3.406], [5.781, 5.781, -3.406], [1.927, 1.927, -3.406], [1.927, 5.781, -3.406], [5.781, 3.854, -2.044], [5.781, 0.0, -2.044], [1.927, 3.854, -2.044], [1.927, 0.0, -2.044], [0.0, 0.0, -0.681], [0.0, 3.854, -0.681], [3.854, 0.0, -0.681], [3.854, 3.854, -0.681], [0.0, 1.927, 0.681], [0.0, 5.781, 0.681], [3.854, 1.927, 0.681], [3.854, 5.781, 0.681], [1.927, 5.781, 2.044], [1.927, 1.927, 2.044], [5.781, 5.781, 2.044], [5.781, 1.927, 2.044], [1.927, 0.0, 3.406], [1.927, 3.854, 3.406], [5.781, 0.0, 3.406], [5.781, 3.854, 3.406], [3.854, 3.854, 4.769], [3.854, 0.0, 4.769], [7.708, 3.854, 4.769], [7.708, 0.0, 4.769], [3.861, 5.788, 6.134], [3.828, 1.927, 6.144], [7.72, 5.799, 6.14], [7.742, 1.916, 6.124], [5.795, 1.829, 7.424], [5.788, 5.881, 7.495], [1.944, 5.795, 7.515], [1.92, 1.926, 7.571], [5.887, 3.825, 8.647], [1.963, 3.896, 8.938], [1.879, 7.693, 8.895], [5.709, 0.056, 8.986], [4.099, 3.925, 10.061], [7.428, 3.959, 10.356], [3.725, 0.218, 10.394], [7.646, 0.176, 10.341], [2.04, 4.511, 11.698], [3.33, 2.112, 11.919], [7.308, 5.837, 11.937], [-0.057, 2.622, 12.337], [3.755, 6.511, 12.36], [1.235, 0.059, 12.731], [5.067, 3.97, 12.706], [5.914, 6.629, 14.173], [2.077, 2.742, 14.294], [4.017, 0.87, 14.244], [0.14, 4.699, 14.351], [6.846, 1.78, 14.567], [2.954, 5.592, 14.583], [4.972, 3.785, 15.693], [1.118, 7.623, 15.686], [6.89, 5.692, 17.077], [3.052, 1.82, 17.082], [3.998, 6.646, 17.125], [0.145, 2.779, 17.186], [2.09, 4.711, 17.179], [5.919, 0.861, 17.12], [1.099, 7.608, 18.478], [4.952, 3.75, 18.486], [3.037, 5.682, 19.897], [6.892, 1.821, 19.897], [0.13, 4.73, 19.886], [3.994, 0.867, 19.884], [2.084, 2.774, 19.887], [5.929, 6.637, 19.884], [1.124, 7.615, 21.297], [4.977, 3.762, 21.299], [6.885, 5.686, 22.683], [3.036, 1.827, 22.683], [4.0, 6.648, 22.655], [0.146, 2.797, 22.657], [2.076, 4.723, 22.61], [5.93, 0.868, 22.611]]}}], "notes_on_the_results": {"notes": ["in cell 1 the two interfaces together are rich in the semiconductor's anions, as the search could choose among a face's endings and add atoms; a real contact with fewer to draw on could have another barrier", "a negative interface energy may mean that the two crystals gain by reacting, or may come from where a free chemical potential was put in its range. The barrier is that of the arrangements found, and another search could give a different one", "the search could add or remove atoms at the chemical potentials given, as if from a reservoir, and the interface energy includes what that gained; had the two crystals been their only source, with pure elements left over, the same cells would give 0.09 J/m², or less if those elements reacted in turn"]}, "run_times": ["structure search with the learned potential PET-MAD (113 atoms): 598 s on 16 vCPUs (AMD EPYC).", "r²SCAN relaxation in our DFT code (113 atoms): 74 s on 16 vCPUs (AMD EPYC).", "r²SCAN single point in our DFT code (113 atoms): 384 s on 16 vCPUs (AMD EPYC)."]}